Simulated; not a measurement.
{"formula": "Mn2Rh3Pt3", "space_group": "Pmmm", "property": "Bader charges", "method": {"name": "r²SCAN, with Bader's analysis of the density", "program": "our DFT code", "known_error": "In our tests on over 100 crystals, our DFT code's and VASP's mean charges of an element differed by 0.01 e in the median, and by about 0.3 e at most, in perchlorates, where our DFT code's match a calculation with all the electrons."}, "notes": ["Sites are numbered by element in the order of the structure's list, and are given only where an element's atoms differ by 0.05 e or more.", "A Bader charge is not an oxidation state: in a salt it's usually smaller, and in an alloy it also counts how the atoms share the space.", "Our own script averages the atoms' charges, and gives any maximum of the density on a bond between two like atoms of a non-metal or metalloid to those atoms.", "Electrons between the atoms, as in an electride, count as an atom's unless the density has a maximum there.", "The values leave out spin–orbit coupling.", "The remaining notes are on the crystal's structure and ground state.", "r²SCAN can give a metal moments that are too large, or that the real one lacks, and can choose the wrong order."], "structure": {"cell": {"a": 3.851, "b": 3.881, "c": 7.679}, "sites": [["Mn", "2q", 0, 0, 0.2479], ["Rh", "1b", 0.5, 0, 0], ["Rh", "1d", 0.5, 0, 0.5], ["Rh", "1e", 0, 0.5, 0], ["Pt", "1g", 0, 0.5, 0.5], ["Pt", "2t", 0.5, 0.5, 0.2467]], "relaxed_in": "r²SCAN", "starting_structure": "a calculated one from the Alexandria database"}, "values": {"mean_charges_e": {"Mn": 1.04, "Rh": -0.15, "Pt": -0.55}, "charges_of_unlike_sites_e": {"Rh1": -0.18, "Rh2": -0.09, "Rh3": -0.18, "Pt1": -0.5, "Pt2": -0.57}, "mean_basin_volumes_Å3": {"Mn": 9.6, "Rh": 14.8, "Pt": 17.0}}, "ground_state": {"method": "r²SCAN", "program": "our DFT code", "energy_above_hull_meV_per_atom": 21, "magnetic_order": "antiferromagnetic"}, "run_times": {"this_property": ["Our DFT code, r²SCAN single point with Bader charges (16 atoms, 400 k-points, spin-polarised): 67 s on 16 vCPUs (AMD EPYC)."]}}